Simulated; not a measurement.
{"formula": "KY(TeO3)2", "space_group": "Pnma", "property": "each d shell's own U and V, and the gap and moments with them", "method": {"name": "linear response for U and V, starting from the crystal as relaxed in r²SCAN", "program": "dft", "settings": {"element": "Y"}, "run_in": "PBEsol+U+V", "as_run": ["The DFT code calculated U and V by linear response in PBEsol, without spin and with no atom moved, and repeated that until they were self-consistent."], "by_quantity": ["band gap: PBEsol with its own U and V"], "in_general": "U, the repulsion within a d shell, and V, that with the ligands' p shells, come from their occupations' response to shifted levels, self-consistently in PBEsol, on the ground state's structure and magnetic order. A U belongs to its functional and orbitals, here the 2+ ions'. Gaps missed measured ones by 0.7 eV on average. A 3d oxide's valence top can be falsely O p, as in LiCoO₂. The DFT code calculates the states, their responses and each U and V. Our own scripts take means, gaps and orbitals' shares from its outputs, and the middle of any V that it gives only as a range.", "caveats": ["U and V are calculated, but the orbitals on which they act were chosen here partly for giving gaps nearer to some measured ones, perhaps including this crystal's."]}, "notes": ["The DFT code calculated U and V by linear response in PBEsol, without spin and with no atom moved, and repeated that until they were self-consistent."], "structure": {"cell": {"a": 13.617, "b": 6.013, "c": 8.601}, "sites": [["K", "4c", 0.1277, 0.25, 0.002], ["Y", "4c", 0.4086, 0.25, 0.7882], ["Te", "4c", 0.1975, 0.25, 0.5055], ["Te", "4c", 0.4205, 0.25, 0.2205], ["O", "4c", 0.3318, 0.25, 0.5534], ["O", "4c", 0.4791, 0.25, 0.0242], ["O", "8d", 0.0099, 0.5135, 0.8065], ["O", "8d", 0.2012, 0.0106, 0.368]], "relaxed_in": "r²SCAN", "starting_structure": "a measured one from the Crystallography Open Database"}, "values": {"mean_U_by_linear_response_in_eV": 3.24, "mean_V_to_the_ligands_by_linear_response_in_eV": 1.11, "band_gap_by_PBEsol+U+V_in_eV": 3.06, "largest_moment_of_an_atom_by_PBEsol+U+V_in_μB": 0, "d_share_of_the_valence-band_top_by_PBEsol+U+V_in_%": 1}, "notes_on_the_results": {"notes": ["U: Y 3.24 eV. V: Y–O 1.00 to 1.20 eV at 2.25 Å and 1.08 to 1.12 eV at 2.27 Å.", "Raising the d levels of one Y atom drives electrons out of its shell at 0.165 per eV with the potential held, and at 0.116 once the other electrons have responded. U is roughly the difference of those two rates' reciprocals.", "Occupations of the natural d orbitals, out of 1: Y, 1.20 electrons, 0.18 × 2, 0.08 × 3 of each spin.", "Band gap: U and V give 3.06 eV, the same U alone gives 3.07 eV, and plain PBEsol gives 3.07 eV.", "Within 0.3 eV of the k-mesh's band edges, the valence band is 73% O p, 10% Te p and 15% other orbitals, and the conduction band 53% Te p, 28% O p, 3% Y d and 16% other orbitals. Here d is counted on the 2+ ions' orbitals, and the other orbitals are all the rest, such as s bands and the other cations' empty shells."]}, "run_times": {"this_calculation": ["PBEsol+U+V self-consistent Hubbard parameters by DFPT with ground states and bands (40 atoms, 4 k-points, 4-point q-mesh): 7.2 min on 32 vCPUs (AMD EPYC)."]}}